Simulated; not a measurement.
{"formula": "NdAu2In", "space_group": "Fm-3m", "property": "electron–phonon coupling and superconductivity", "method": {"name": "Harmonic phonons and their coupling to the electrons by linear response in r²SCAN, without spin–orbit coupling, and then the isotropic Eliashberg equations, with an assumed μ* of 0.13, the conventional value (arXiv:cond-mat/9604124), which we take at the phonons' root mean square energy", "program": "our DFT code", "known_error": "In our tests on 39 superconductors it gave 0.3 to 5.5 times the measured transition temperature, and typically 1.3 times, on 20 its λ was typically 1.5 times the value inferred from experiment, and a few metals that hardly superconduct, or don't, got transitions of up to 12 K, but no crystal in those tests has 4f moments."}, "notes": ["The mesh of phonons stands for a supercell 15 Å wide. The electrons' smearing of 0.4 eV, with which the phonons were calculated, can hide a weak charge-density wave. For the sums over the Fermi surface, the phonons and their coupling were interpolated onto a much denser mesh.", "The 4f moments of Nd, which would break the pairs and could remove any transition, are left out. Spin–orbit coupling is left out, which may matter with Au.", "Our own script gets the gap at 0 K, which is Δ and not 2Δ, from the isotropic transition by Mitrović's fit, the coherence length from that gap, and the penetration depth from λ and the plasma energy, as means over directions for a crystal without defects.", "The remaining notes are on the crystal's structure and ground state.", "Nd is calculated as trivalent, with its 4f electrons held in the core, so their moment and levels are left out. Its PAW file is pslibrary's, regenerated with an added f projector that was set by agreement with VASP.", "The ground state's values with spin–orbit coupling are our DFT code's without it, plus the changes that VASP finds in r²SCAN, since our DFT code can't add it with our PAW files that hold 4f electrons in the core."], "values": {"electron_phonon_coupling_lambda": 1.07, "lambda_by_the_element_that_moves": {"Nd": 0.21, "Au": 0.75, "In": 0.11}, "three_lowest_branches_share_of_lambda_percent": 75, "most_strongly_coupled_share_of_the_zone_that_gives_half_of_lambda_percent": 25, "superconducting_temperature_without_4f_moments_K": 2.4, "superconducting_temperature_at_other_mu_star_without_4f_moments_K": {"0.10": 2.9, "0.16": 2.0}, "superconducting_temperature_anisotropic_without_4f_moments_K": 2.5, "superconducting_temperature_by_mcmillans_formula_without_4f_moments_K": 2.6, "superconducting_temperature_by_allen_and_dynes_formula_without_4f_moments_K": 2.8, "superconducting_gap_without_4f_moments_meV": 0.4, "gap_spread_without_4f_moments_percent": 42, "london_penetration_depth_without_4f_moments_nm": 49, "coherence_length_without_4f_moments_nm": 220, "sommerfeld_coefficient_with_phonon_enhancement_mJ_per_K2_per_mol_of_formula_units": 7.3, "states_of_both_spins_at_fermi_level_per_eV_per_atom": 0.38, "plasma_energy_eV": 5.8, "root_mean_square_fermi_speed_1e6_m_per_s": 0.87, "coupling_weighted_logarithmic_mean_phonon_energy_meV": 3.4, "coupling_weighted_root_mean_square_phonon_energy_meV": 6.1, "lambda_times_mean_square_phonon_energy_meV2": 40, "phonon_energy_below_which_half_of_lambda_lies_meV": 3.0, "highest_phonon_energy_meV": 17}, "structure": {"cell": {"a": 7.089}, "sites": [["Nd", "4a", 0, 0, 0], ["Au", "8c", 0.25, 0.25, 0.25], ["In", "4b", 0.5, 0.5, 0.5]], "relaxed_in": "r²SCAN", "starting_structure": "a measured one from the Crystallography Open Database"}, "ground_state": {"method": "r²SCAN", "program": "our DFT code", "energy_above_hull_meV_per_atom": 2, "magnetic_order_without_4f_moments": "none"}, "notes_on_the_results": {"notes": ["Phonons under 3.0 meV give half of λ. Phonons this soft may be real, or too soft. In our test, r²SCAN gave Cd such phonons, and over twice its measured λ.", "The anisotropic transition temperature is from equations that let the gap vary over the Fermi surface, and follow the density of states away from the Fermi level. At a quarter of that temperature, the middle 90% of the states at the Fermi level have gaps of 0.33 to 0.50 meV, a spread of 42% of their mean.", "With an eighth of the points on the mesh for the Fermi surface, λ comes out 1% higher, and the transition within 0.1 K. The full mesh's density of states is within 3% of the converged one. There were 3 runs, in which the phonons' mesh, the k-points and the Fermi surface's mesh stood for supercells of the following widths. At 12, 37 and 98 Å, a calculated phonon was imaginary, at 0.8i meV, and λ was 1.08. At 12, 49 and 98 Å, λ was 1.08. The run at 15, 60 and 100 Å gave this result. Since another run had very soft or imaginary phonons, the crystal may be nearly unstable, and the result is rougher than usual. At q = (0.5, 0.5, 0.5) in the reciprocal axes of the cell that is given, where a distortion would double the primitive cell, the phonons are merely interpolated, so an instability there could be missed. Plainly interpolated, some phonons would be imaginary, and only their correction on a finer mesh of k-points makes them real, so λ is rougher than usual."]}, "run_times": {"this_property": ["Our DFT code, r²SCAN single point (4 atoms, 5×5×5 k-mesh): 6 s on 4 vCPUs (Intel Xeon).", "Our DFT code, r²SCAN relaxation, 2 runs (4 atoms, 3 steps): 17 s (432 k-points) and 24 s (13×13×13 k-mesh) on 4 vCPUs (Intel Xeon).", "Our DFT code, r²SCAN DFPT electron–phonon coupling with its ground state, Boltzmann resistivity and Eliashberg equations, 2 runs (4 atoms, 16-point q-mesh, 8,192-point fine k- and q-mesh): 10 min (432 k-points) and 14 min (1,024 k-points) on 16 vCPUs (Intel Xeon).", "Our DFT code, r²SCAN DFPT electron–phonon coupling with its ground state, Boltzmann resistivity and Eliashberg equations (4 atoms, 12×12×12 k-mesh, 3×3×3 q-mesh, 20×20×20 fine k- and q-mesh): 4.4 min on 60 vCPUs (Intel Xeon).", "Together these used 11 vCPU-hours."]}}